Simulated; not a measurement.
{"formula": "Ag2CuF6", "space_group": "P2_1/c", "property": "magnetic ordering temperature, exchange couplings and magnons", "method": {"name": "r²SCAN+U (U = 3 eV on Cu) fit to collinear orders' energies, with a classical Monte Carlo", "program": "The DFT code and UppASD 6.0.2", "known_error": "Our tests had too few crystals with such spins to give its error."}, "notes": ["Those differ slightly, which adds to the error of any difference between the runs, and can by itself fail a check.", "The Curie–Weiss temperature is much rougher than an ordering temperature, and can have the wrong sign where couplings compete.", "With the same couplings, quantum spins S would have mean-field and Curie–Weiss temperatures (S + 1)/S times as large as these classical ones.", "With a U the couplings and magnons may still be too strong. Classical spins order too low, which can hide that in the temperature.", "The remaining notes are on the crystal's structure and ground state.", "r²SCAN+U can choose the wrong magnetic order, or give one to a crystal that really has none.", "Where Cu is beyond divalent, the gap and the moments can be false: r²SCAN with a U gave both to LaCuO₃, whose films are paramagnetic metals (Wang et al., arXiv:2504.07369, 2025).", "With a U, an order of the d orbitals can distort a crystal far more than it really does."], "caution": "Some of these results are doubtful; see the notes after them.", "values": {"neel_temperature_K": null}, "structure": {"cell": {"a": 4.864, "b": 4.769, "c": 11.173, "beta": 107.88}, "sites": [["Ag", "4e", 0.3259, 0.0097, 0.336], ["Cu", "2a", 0, 0, 0], ["F", "4e", 0.0693, 0.6718, 0.3573], ["F", "4e", 0.2545, 0.2028, 0.4931], ["F", "4e", 0.3825, 0.6772, 0.6739]], "relaxed_in": "r²SCAN+U (U = 3 eV on Cu)", "starting_structure": "a calculated one from the Open Quantum Materials Database"}, "ground_state": {"method": "r²SCAN+U", "program": "dft", "energy_above_hull_meV_per_atom": 18, "magnetic_order": "antiferromagnetic"}, "notes_on_the_results": {"notes": ["Without a U, this fit gave KCuF₃ five times its measured temperature, so with spins on Cu none of the figures below is given as a value.", "The couplings are from the energies of collinear orders, with the relaxed crystal held. 21 runs were made, in cells of up to 72 atoms, of which 1 is left out, for moments that changed their sizes or directions. The k-meshes have 12 to 24 points.", "They are fitted to E = −Σ J e·e over pairs of unit vectors, so a positive J favours parallel spins. There are 7 couplings, out to 4.0 Å, which take in those of longer bonds. Of the couplings, 4 are too small to tell from none, and taken as none. The fit misses the energies by 2.5 meV per spin, where those energies span 55 meV per spin. So large a misfit could hide weak couplings that matter, so the results are rough. The spins are Ag 1.0 and Cu 1.0 μB, by the orders' net moments. Divalent silver is like divalent copper, for which KCuF₃ came out over four times too warm, and it has hardly been tested here.", "The chief couplings in meV, each with the first atom's number of such neighbours and how their spins lie: Ag–Cu −9.3 (1 at 3.62 Å, opposed), −11.4 (1 at 3.68 Å, opposed); Ag–Ag −16.9 (2 at 3.77 Å, opposed).", "All of one atom's couplings add up to: Ag +54.5, Cu +41.3 meV. In such a sum each counts as positive where it favours this order. In the model, parallel spins lie 50 meV per spin above this order, with the structure held.", "In the model this order is stable against every small turn, so no spiral, canting or other order lies lower.", "In a classical Monte Carlo (UppASD) it orders at 80 K, against 196 K in mean field. In one direction its order has next to no stiffness, since its layers or chains are hardly coupled or since couplings cancel, and a lone layer or chain of such spins never quite orders. So the Monte Carlo's figure is only an estimate: the temperature at which the order spreads across the finite sample that was simulated, or across one of its layers. Whether and where the real crystal orders would depend on its anisotropy and on quantum fluctuations, which are left out. The Curie–Weiss temperature is −194 K.", "Magnons, by UppASD's linear spin-wave theory without anisotropy: their band is 109 meV wide, and long waves travel at 41 km/s in the fastest direction. The long waves' speed in the slowest direction couldn't be settled.", "The remaining notes are on the crystal's structure and ground state.", "The crystal's relaxation began in space group P4_2/mnm with 18 atoms in the primitive cell, and didn't keep that symmetry.", "The crystal has moments on Ag, which has no U, and in our tests on such compounds the gap in r²SCAN+U was typically a third of HSE06's."]}, "run_times": {"this_property": ["r²SCAN+U single point, 20 runs (spin-polarised): from 14 s (36 atoms, 24 k-points) to 90 s (72 atoms, 12 k-points) on 16 vCPUs (AMD EPYC), summing to 12 min.", "r²SCAN+U single point (36 atoms, 24 k-points, spin-polarised): 56 s on 16 vCPUs (AMD EPYC).", "UppASD, classical Heisenberg Monte Carlo temperature scan with the model's ground state and spin waves (12 spins and 24 couplings per cell, supercells of some thousands of spins): 28 s on 16 vCPUs (Intel Xeon).", "Together these used 3.5 vCPU-hours."]}}